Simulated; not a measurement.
{"series": "recombinative desorption, as the face changes (reaction: H* + H* → H₂(g); crystal: Si; cover of the other sites: none; at neighbouring atoms of two dimers in one row (Si–H and Si–H))", "what_changes": "the face", "about": "These values are gathered from the members' own records, and the series may have further members that aren't given here. A pair of members is compared in the methods that have both. The methods disagree on it if two put it in opposite orders, each by more than any stated margin, and it's otherwise too close to tell if one is within that margin. Signs are counted likewise. A percentage is null where the mean size is within the margin. Agreement between methods doesn't show that they're right.", "quantities": [{"quantity": "the barrier from the lowest earlier minimum on the surface to the saddle, in eV", "methods_and_checks": ["Plane-wave PAW DFT on slabs in the DFT code, with no zero-point terms. A learned potential proposed the structures, r²SCAN+rVV10 converged them, and any other method is a single point on those. This sort of step missed our check against measurements. Against 6 measured barriers to the desorption of H₂ from Si, Ge and diamond, and of HCl and HBr from Ge, with zero-point terms added and the lowest of our mechanisms for each, r²SCAN+rVV10 was off by 0.33 eV on average (15% of their mean size), and too high in 4. On the same structures the error was 0.34 eV (15%) in HSE06-D3(BJ), 0.43 eV (19%) in rev-vdW-DF2, 0.49 eV (21%) in RPBE. Of 8 differences over 0.3 eV between those cases, r²SCAN+rVV10 had the right sign in 8, and was off by 0.63 eV (39%) on average. Most of the references rest on desorption peaks with an assumed prefactor, and are uncertain by about 15%. The largest misses, on diamond, are each for one mechanism. RPBE has no dispersion term, so can put a state that dispersion binds, as it does a large adsorbed molecule, far too high. The methods' agreement is therefore also counted without it."], "members": [{"member": "(001)-2×1", "note": "Its own record lists a doubt. In one of its states a bare dimer is flat, and the methods disagree on what that costs.", "r²SCAN+rVV10": 2.26, "HSE06-D3(BJ)": 2.23, "rev-vdW-DF2": 2.01, "RPBE": 2.06}, {"member": "(001)-2×1 in a cell of four dimers", "note": "Its own record lists a doubt. In one of its states a bare dimer is flat, and the methods disagree on what that costs.", "r²SCAN+rVV10": 2.26, "HSE06-D3(BJ)": 2.23, "rev-vdW-DF2": 2.01, "RPBE": 2.06}], "agreement": {"margin": 0.03, "all methods but RPBE": {"on_each_member's_sign": {"agree": 2, "disagree": 0}, "on_each_pair's_order": {"agree": 0, "disagree": 0, "too_close_to_tell": 1}}, "all methods": {"on_each_member's_sign": {"agree": 2, "disagree": 0}, "on_each_pair's_order": {"agree": 0, "disagree": 0, "too_close_to_tell": 1}}, "HSE06-D3(BJ) against r²SCAN+rVV10": {"on_each_member's_sign": {"agree": 2, "disagree": 0}, "on_each_pair's_order": {"agree": 0, "disagree": 0, "too_close_to_tell": 1}, "mean_difference": -0.03, "mean_absolute_difference_as_percent_of_the_mean_size": 1.3, "mean_absolute_difference_in_changes_between_members_as_percent_of_their_mean_size": null}, "rev-vdW-DF2 against r²SCAN+rVV10": {"on_each_member's_sign": {"agree": 2, "disagree": 0}, "on_each_pair's_order": {"agree": 0, "disagree": 0, "too_close_to_tell": 1}, "mean_difference": -0.25, "mean_absolute_difference_as_percent_of_the_mean_size": 11.1, "mean_absolute_difference_in_changes_between_members_as_percent_of_their_mean_size": null}, "RPBE against r²SCAN+rVV10": {"on_each_member's_sign": {"agree": 2, "disagree": 0}, "on_each_pair's_order": {"agree": 0, "disagree": 0, "too_close_to_tell": 1}, "mean_difference": -0.2, "mean_absolute_difference_as_percent_of_the_mean_size": 8.8, "mean_absolute_difference_in_changes_between_members_as_percent_of_their_mean_size": null}}}, {"quantity": "the largest rise on the whole way from the reactants to the products, any desorption included, in eV", "methods_and_checks": ["Plane-wave PAW DFT on slabs in the DFT code, with no zero-point terms. A learned potential proposed the structures, r²SCAN+rVV10 converged them, and any other method is a single point on those. This sort of step missed our check against measurements. Against 6 measured barriers to the desorption of H₂ from Si, Ge and diamond, and of HCl and HBr from Ge, with zero-point terms added and the lowest of our mechanisms for each, r²SCAN+rVV10 was off by 0.33 eV on average (15% of their mean size), and too high in 4. On the same structures the error was 0.34 eV (15%) in HSE06-D3(BJ), 0.43 eV (19%) in rev-vdW-DF2, 0.49 eV (21%) in RPBE. Of 8 differences over 0.3 eV between those cases, r²SCAN+rVV10 had the right sign in 8, and was off by 0.63 eV (39%) on average. Most of the references rest on desorption peaks with an assumed prefactor, and are uncertain by about 15%. The largest misses, on diamond, are each for one mechanism. RPBE has no dispersion term, so can put a state that dispersion binds, as it does a large adsorbed molecule, far too high. The methods' agreement is therefore also counted without it."], "members": [{"member": "(001)-2×1", "note": "Its own record lists a doubt. In one of its states a bare dimer is flat, and the methods disagree on what that costs.", "r²SCAN+rVV10": 2.26, "HSE06-D3(BJ)": 2.23, "rev-vdW-DF2": 2.01, "RPBE": 2.06}, {"member": "(001)-2×1 in a cell of four dimers", "note": "Its own record lists a doubt. In one of its states a bare dimer is flat, and the methods disagree on what that costs.", "r²SCAN+rVV10": 2.26, "HSE06-D3(BJ)": 2.23, "rev-vdW-DF2": 2.01, "RPBE": 2.06}], "agreement": {"margin": 0.03, "all methods but RPBE": {"on_each_member's_sign": {"agree": 2, "disagree": 0}, "on_each_pair's_order": {"agree": 0, "disagree": 0, "too_close_to_tell": 1}}, "all methods": {"on_each_member's_sign": {"agree": 2, "disagree": 0}, "on_each_pair's_order": {"agree": 0, "disagree": 0, "too_close_to_tell": 1}}, "HSE06-D3(BJ) against r²SCAN+rVV10": {"on_each_member's_sign": {"agree": 2, "disagree": 0}, "on_each_pair's_order": {"agree": 0, "disagree": 0, "too_close_to_tell": 1}, "mean_difference": -0.03, "mean_absolute_difference_as_percent_of_the_mean_size": 1.3, "mean_absolute_difference_in_changes_between_members_as_percent_of_their_mean_size": null}, "rev-vdW-DF2 against r²SCAN+rVV10": {"on_each_member's_sign": {"agree": 2, "disagree": 0}, "on_each_pair's_order": {"agree": 0, "disagree": 0, "too_close_to_tell": 1}, "mean_difference": -0.25, "mean_absolute_difference_as_percent_of_the_mean_size": 11.1, "mean_absolute_difference_in_changes_between_members_as_percent_of_their_mean_size": null}, "RPBE against r²SCAN+rVV10": {"on_each_member's_sign": {"agree": 2, "disagree": 0}, "on_each_pair's_order": {"agree": 0, "disagree": 0, "too_close_to_tell": 1}, "mean_difference": -0.2, "mean_absolute_difference_as_percent_of_the_mean_size": 8.8, "mean_absolute_difference_in_changes_between_members_as_percent_of_their_mean_size": null}}}, {"quantity": "the reaction energy, in eV", "methods_and_checks": ["Plane-wave PAW DFT on slabs in the DFT code, with no zero-point terms. A learned potential proposed the structures, r²SCAN+rVV10 converged them, and any other method is a single point on those. This sort of step missed our check against measurements. Against 6 measured barriers to the desorption of H₂ from Si, Ge and diamond, and of HCl and HBr from Ge, with zero-point terms added and the lowest of our mechanisms for each, r²SCAN+rVV10 was off by 0.33 eV on average (15% of their mean size), and too high in 4. On the same structures the error was 0.34 eV (15%) in HSE06-D3(BJ), 0.43 eV (19%) in rev-vdW-DF2, 0.49 eV (21%) in RPBE. Of 8 differences over 0.3 eV between those cases, r²SCAN+rVV10 had the right sign in 8, and was off by 0.63 eV (39%) on average. Most of the references rest on desorption peaks with an assumed prefactor, and are uncertain by about 15%. The largest misses, on diamond, are each for one mechanism. RPBE has no dispersion term, so can put a state that dispersion binds, as it does a large adsorbed molecule, far too high. The methods' agreement is therefore also counted without it."], "members": [{"member": "(001)-2×1", "note": "Its own record lists a doubt. In one of its states a bare dimer is flat, and the methods disagree on what that costs.", "r²SCAN+rVV10": 1.97, "HSE06-D3(BJ)": 1.86, "rev-vdW-DF2": 1.51, "RPBE": 1.38}, {"member": "(001)-2×1 in a cell of four dimers", "note": "Its own record lists a doubt. In one of its states a bare dimer is flat, and the methods disagree on what that costs.", "r²SCAN+rVV10": 1.97, "HSE06-D3(BJ)": 1.86, "rev-vdW-DF2": 1.52, "RPBE": 1.38}], "agreement": {"margin": 0.03, "all methods but RPBE": {"on_each_member's_sign": {"agree": 2, "disagree": 0}, "on_each_pair's_order": {"agree": 0, "disagree": 0, "too_close_to_tell": 1}}, "all methods": {"on_each_member's_sign": {"agree": 2, "disagree": 0}, "on_each_pair's_order": {"agree": 0, "disagree": 0, "too_close_to_tell": 1}}, "HSE06-D3(BJ) against r²SCAN+rVV10": {"on_each_member's_sign": {"agree": 2, "disagree": 0}, "on_each_pair's_order": {"agree": 0, "disagree": 0, "too_close_to_tell": 1}, "mean_difference": -0.11, "mean_absolute_difference_as_percent_of_the_mean_size": 5.6, "mean_absolute_difference_in_changes_between_members_as_percent_of_their_mean_size": null}, "rev-vdW-DF2 against r²SCAN+rVV10": {"on_each_member's_sign": {"agree": 2, "disagree": 0}, "on_each_pair's_order": {"agree": 0, "disagree": 0, "too_close_to_tell": 1}, "mean_difference": -0.455, "mean_absolute_difference_as_percent_of_the_mean_size": 23.1, "mean_absolute_difference_in_changes_between_members_as_percent_of_their_mean_size": null}, "RPBE against r²SCAN+rVV10": {"on_each_member's_sign": {"agree": 2, "disagree": 0}, "on_each_pair's_order": {"agree": 0, "disagree": 0, "too_close_to_tell": 1}, "mean_difference": -0.59, "mean_absolute_difference_as_percent_of_the_mean_size": 29.9, "mean_absolute_difference_in_changes_between_members_as_percent_of_their_mean_size": null}}}]}